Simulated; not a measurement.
{"formula": "Ca4Al6O13", "space_group": "I-43m", "property": "point defect", "of": {"defect": "La on Ca's site"}, "method": {"name": "r²SCAN supercell at one k-point, searched from several starting structures in PBEsol, corrected for its size, and set against HSE06's band edges", "program": "VASP 6.6.1, with our DFT code for the band edges and the permittivity, and pydefect 0.10.1 for the correction", "known_error": "Twenty donors' levels were 0.15 eV from measured ones on average, but the seven deeper than 0.1 eV were 0.4 off and the worst 1.4; formation energies were 0.5 eV off for Schottky and Frenkel pairs, nearly all in halides, and a like calculation of neutral oxygen vacancies was 0.8 eV off."}, "notes": ["Charges from +1 to −1 were calculated, in a supercell of 92 atoms whose images lie 12.4 Å apart. There, at one mean-value k-point, away from Γ, VASP relaxed eight defect structures with PBEsol, and then, with r²SCAN, the best at each charge that the defect held. A relaxation stops, often at its first step in the second functional, once it is predicted to gain under 4 meV more in the first or 8 meV in the second, and that gain is counted. One that runs out of steps may have up to 50 meV left. The size correction (after Kumagai and Oba) uses a static permittivity of 6.4.", "The remaining notes are on the crystal's structure and ground state.", "The gap in r²SCAN is typically 20 to 30% too narrow, by our tests."], "caution": "Some of these results are doubtful; see the notes after them.", "values": {"host_band_gap_eV": 5.56, "stable_charges": [1, 0], "further_charges_may_be_stable": true, "transition_levels": [{"charges": "+1/0", "above_valence_band_eV": null, "below_conduction_band_eV": null}], "formation_energy_with_fermi_level_at_valence_band_top_eV": {"+1": -4.01, "0": null}, "formation_energy_with_fermi_level_in_mid_gap_eV": -1.23, "growth_for_these_energies": {"favours_the_defect": "most", "chemical_potentials_from_elements_at_0_K_eV": {"La": -1.45, "Ca": -1.0}, "in_equilibrium_with": ["the phases into which the crystal would decompose, in its place", "solid CaAl₂O₄ from the Materials Project", "solid LaAl₃ from the Materials Project", "solid LaAlO₃ from the Materials Project"]}, "unpaired_electrons": {"+1": 0, "0": 1}}, "structure": {"cell": {"a": 8.795}, "sites": [["Ca", "8c", 0.1538, 0.1538, 0.1538], ["Al", "12d", 0.25, 0.5, 0], ["O", "2a", 0, 0, 0], ["O", "24g", 0.1397, 0.1397, 0.4101]], "relaxed_in": "r²SCAN", "starting_structure": "a calculated one from the Materials Project"}, "ground_state": {"method": "r²SCAN", "program": "our DFT code", "energy_above_hull_meV_per_atom": 38, "magnetic_order": "none"}, "notes_on_the_results": {"notes": ["Aligned by the mean electrostatic potential, HSE06's valence-band top lies 0.78 eV below r²SCAN's, and its conduction-band bottom 0.28 eV above r²SCAN's, whose gap is 4.50 eV with the supercell's settings. Unless it is said below, a deep level stays put while those edges move, so its depth changes by that edge's shift.", "It isn't known whether the defect can turn negative.", "At a charge of +1, it has 4 O at 2.30 to 2.32 Å, where Ca had 4 O at 2.26 to 2.34 Å. At a charge of 0 the defect has the localised electron. 91% of its orbital is on one La. The La's 7 bonds to O, of 2.30 to 3.26 Å, lengthen by between 0.08 and 0.14 Å.", "These energies put the crystal 38 meV per atom above its competing phases of other formulas, so it is taken as level with them, which narrows the chemical potentials' range or fixes them.", "The following capture's numbers are only for information, and aren't settled, since the energy of one of its two charges isn't. At a charge of 0 the defect can capture a hole from the valence-band top, which frees 4.89 eV. The atoms then move, by 1.8 amu^½ Å in mass-weighted distance, and give 0.96 eV to phonons, so the emission peaks at 3.93 eV. Of that relaxation, 0.39 eV is the correction for the cell's size, mostly for the ions' polarisation beyond it. The motion and its forces are only those within the cell. By the forces that set off that motion, the phonons' mean energy is 65 meV, and so the Huang–Rhys factor is 15. That makes the band 0.59 eV wide at half its height in the cold, and 0.64 eV at 300 K. The two states' parabolas cross 4.0 eV up, which is the classical barrier to capture without light. Any error in HSE06's gap passes into these energies.", "Where La has a partly filled d or f shell, its levels are less sure, since r²SCAN misplaces such a shell. At a charge of −1 the extra electrons spread widely from each of the search's usual starting structures that settled in PBEsol, whose conduction band lies too low. So four distorted starting structures were relaxed again at a k-point where that band lies 0.53 eV higher. None gave a settled structure with those electrons localised in the gap. A DX centre isn't ruled out.", "At a charge of 0 the electron settles on La, whose empty 4f levels r²SCAN puts too low, so that charge's energy and levels aren't settled.", "These numbers aren't settled, and are only for information. With the Fermi level at the valence-band top, the formation energy came out at 0.89 eV at a charge of 0. A localised carrier's energy is from an orbital of the distorted cell without it, and moves with its band edge from r²SCAN to HSE06. Counted from the valence-band top, the runs put the level (+1/0) at 4.89 eV.", "O₂ is taken as no richer than at 1000 K and 1 bar, and all else is at 0 K. With the Fermi level less than 4.01 eV above the valence-band top its energy is below zero, so it would form until it had pushed the Fermi level back.", "Only the nearest neighbours are listed, so longer bonds may be left out. HSE06 often makes so wide a gap too narrow, by a few tenths of an eV or, in the widest, by over 2 eV, so levels may lie further from one edge or both than is given, and one just inside the true gap may be missed. The edges' error also passes into the formation energies of charged states, and of those with a shallow or localised carrier.", "The remaining notes are on the crystal's structure and ground state.", "Learned potentials relaxed some other structures of this formula and put them higher, and DFT didn't calculate them, so one may still be lower."]}, "run_times": {"this_property": ["Our DFT code, r²SCAN single point (23 atoms, 3×3×3 k-mesh): 8 s on 4 vCPUs (AMD EPYC).", "Our DFT code, HSE06 single point with band energies (23 atoms, 3×3×3 k-mesh, bands at 1 k-point): 30 s on 16 vCPUs (AMD EPYC).", "Our DFT code, r²SCAN single point with band energies (23 atoms, 4×4×4 k-mesh, bands at 4 k-points): 10 s on 4 vCPUs (AMD EPYC).", "Our DFT code, r²SCAN DFPT Γ-point phonons, permittivity and Born charges with their ground state (23 atoms, 3×3×3 k-mesh, further k-points of its own for the field's response): 35 s on 16 vCPUs (AMD EPYC).", "pydefect, finite-size charge corrections, 11 runs: 2 to 4 s each on 4 vCPUs (AMD EPYC), summing to 30 s.", "Its runs, timed or not, include those on the perfect crystal, and any on an element, but not those behind its hull of competing phases."]}}